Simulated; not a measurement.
{"formula": "TlBeGaBr4", "space_group": "P2_1/m", "property": "effective masses", "method": {"name": "r²SCAN+rVV10 without spin–orbit coupling or phonons, as the bare bands' conductivity masses, averaged over each edge's carriers at 300 K", "program": "The DFT code and BoltzTraP2 26.3.1", "known_error": "Without spin–orbit coupling, masses in compounds of Tl, Pb, Bi, Po or At can be far off, and in our tests on two lead chalcogenides were about four times the measured ones or more."}, "notes": ["A carrier's mass is the harmonic mean over directions.", "The distance to the next band is the least at one k-point, among the states within 0.1 eV of the edge.", "Spin–orbit coupling on its heavy atoms can change the masses markedly.", "Coordinates of k are in the reciprocal axes of the conventional cell.", "The remaining notes are on the crystal's structure and ground state.", "Without spin–orbit coupling, the gap in r²SCAN+rVV10 of a halide of Tl or Pb is typically about 10% too narrow.", "With spin–orbit coupling a gap in r²SCAN+rVV10 is usually too narrow, so it needn't be nearer the real one than the gap without."], "values": {"electron_mass_mₑ": 0.57, "electron_masses_by_direction_mₑ": {"along b": 0.48, "at 6° from [10−1]": 0.5, "at 22° from the normal to the bc plane": 0.81}, "electron_density_of_states_mass_mₑ": 0.9, "effective_density_of_conduction_states_at_300_K_per_cm3": 2.1e+19, "conduction_bottom_at": "near k = (0.5, 0.34, 0)", "distance_to_the_next_conduction_band_eV": 0.14, "hole_mass_mₑ": 1.3, "hole_masses_by_direction_mₑ": {"at 5° from the normal to the bc plane": 0.63, "at 5° from c": 2.2, "along b": 3.2}, "hole_density_of_states_mass_mₑ": 1.7, "effective_density_of_valence_states_at_300_K_per_cm3": 5.7e+19, "valence_top_at": "zone-boundary point k = (0.5, 0, 0)", "distance_to_the_next_valence_band_eV": 0.19}, "structure": {"cell": {"a": 6.503, "b": 7.036, "c": 9.284, "beta": 110.73}, "sites": [["Tl", "2e", 0.1938, 0.25, 0.4099], ["Be", "2e", 0.6862, 0.25, 0.7867], ["Ga", "2e", 0.2827, 0.25, 0.964], ["Br", "2e", 0.8701, 0.25, 0.037], ["Br", "2e", 0.9154, 0.25, 0.6622], ["Br", "4f", 0.5228, 0.5001, 0.275]], "relaxed_in": "r²SCAN+rVV10", "starting_structure": "a calculated one from the Alexandria database"}, "ground_state": {"method": "r²SCAN+rVV10", "program": "dft", "energy_above_hull_meV_per_atom": 44, "magnetic_order": "none"}, "run_times": {"this_property": ["r²SCAN+rVV10 single point with band energies, 6 runs (14 atoms, 24 k-points): from 8 s (bands at 48 k-points) to 33 s (bands at 320 k-points) on 16 vCPUs (Intel Xeon), summing to 2.1 min.", "BoltzTraP2, band interpolation and Boltzmann transport (14 atoms, 5 bands, 594 irreducible k-points): 18 s on 4 vCPUs (AMD EPYC).", "Together these used 35 vCPU-minutes."]}}